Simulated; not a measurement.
{"formula": "V6NiAs", "space_group": "Pm-3", "property": "Bader charges", "method": {"name": "r²SCAN, with Bader's analysis of the density", "program": "our DFT code", "known_error": "In our tests on over 100 crystals, our DFT code's and VASP's mean charges of an element differed by 0.01 e in the median, and by about 0.3 e at most, in perchlorates, where our DFT code's match a calculation with all the electrons."}, "notes": ["A Bader charge is not an oxidation state: in a salt it's usually smaller, and in an alloy it also counts how the atoms share the space.", "Our own script averages the atoms' charges, and gives any maximum of the density on a bond between two like atoms of a non-metal or metalloid to those atoms.", "Electrons between the atoms, as in an electride, count as an atom's unless the density has a maximum there."], "caution": "The crystal's structure or ground state is in some doubt; see the notes after the results.", "values": {"mean_charges_e": {"V": 0.49, "Ni": -1.4, "As": -1.54}, "mean_basin_volumes_Å3": {"V": 11.5, "Ni": 15.7, "As": 18.5}}, "structure": {"cell": {"a": 4.686}, "sites": [["V", "6f", 0.2463, 0, 0.5], ["Ni", "1a", 0, 0, 0], ["As", "1b", 0.5, 0.5, 0.5]], "relaxed_in": "r²SCAN", "starting_structure": "a calculated one from the Open Quantum Materials Database"}, "ground_state": {"method": "r²SCAN", "program": "our DFT code", "energy_above_hull_meV_per_atom": 50, "magnetic_order": "ferromagnetic"}, "notes_on_the_results": {"notes": ["The remaining notes are on the crystal's structure and ground state.", "DFT often gives a metal weak moments that the real one lacks, so this one's may not be real."]}, "run_times": {"this_property": ["Our DFT code, r²SCAN single point with Bader charges (8 atoms, 864 k-points, spin-polarised): 38 s on 4 vCPUs (AMD EPYC)."]}}